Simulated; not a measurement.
{"material": "amorphous Si₃₂Al₃₁B₃₁Zr₆ oxide", "family": "silicate glasses and oxynitrides", "design": {"base": "Si", "second": "Al", "second_percent": 31, "third": "B", "third_percent": 31, "fourth": "Zr", "fourth_percent": 6, "nitrogen": 0}, "nominal_atomic_percent": {"Al": 11.52, "B": 11.52, "O": 62.83, "Si": 11.9, "Zr": 2.23}, "method": "The learned potential PET-MAD-S 1.6 cooled 6 melts of about 101 atoms (starting temperature 3800 to 4500 K) at 100 to 120 K/ps, with its pressure corrected to DFT's, to 45% of their starting temperature, and then to 300 K in a few ps. r²SCAN+rVV10 then relaxed each glass's atoms and volume at 0 K. Springs kept the hot anions from pairing. So fast a quench leaves more disorder than a real glass has, and the composition may really crystallise or unmix. VASP then calculated the cells in r²SCAN+rVV10 at one k-point, without spin. A cell counts as relaxed if no force is over 0.15 eV/Å. A learned potential proposes how the ions follow a strain or a field, and directions in which it slides are pinned. That can leave one cell's modulus a fifth too high. The moduli are Voigt's averages, an upper bound. Neighbours are counted within 1.32 times the cation's usual distance to its three nearest anions, and their means are over the cations. The mean bond length averages each kind of bond's median. The formation energy is from the elements' crystals and molecules, whose runs had their own cutoff and k-meshes, with no correction. The electrons' responses are plain r²SCAN's. The spectrum is of independent electrons on a finer mesh, with the empty bands raised by HSE06's shift. Tauc's line is fitted where α is 30,000 to 100,000 per cm, and no gap is given where it ends well below the cells' lowest transitions. The index is at 633 nm, from ε∞ in a finite field, with that spectrum's dispersion.", "check_against_measurements": {"summary": "Against measurements on dense films and bulk glasses of oxides and oxynitrides, this method's mean error, and its root-mean-square error in a change, were: density 1% low and 5% (45 cases); Young's modulus 18% low and 21% (29 cases); index 1% high and 3% (34 cases); dielectric constant κ 3% low and 37% (76 cases); Tauc gap 13% low and 23% (31 cases, and 1 with no value). Over amorphous materials of all sorts, they were 1% high and 2% for 50 bond lengths, and 1% high and 13% for 53 coordination numbers. No formation energy or thermal conductivity was compared.", "properties": {"density": {"bar": "met", "least_change_taken_as_resolved": "12%"}, "Young's modulus": {"bar": "missed, with an error in a change of 21% (23% among films), against a bar of 11% and 64% for predicting no change", "least_change_taken_as_resolved": "26%"}, "refractive index": {"bar": "missed, with an error in a change of 4.1% among films, against a bar of 3.5% and 19% for predicting no change", "least_change_taken_as_resolved": "7%"}, "dielectric constant κ": {"bar": "missed, with an error in a change of 37% (45% among films), against a bar of 15% and 90% for predicting no change", "least_change_taken_as_resolved": "57%"}, "Tauc gap": {"bar": "missed, with an error in a change of 23%, against a bar of 9% and 39% for predicting no change", "least_change_taken_as_resolved": "26%"}, "mean bond length": {"bar": "missed, with an error in a change of 2.7% among films, against a bar of 2% and 22% for predicting no change", "least_change_taken_as_resolved": "4%"}, "mean coordination number": {"bar": "missed, with an error in a change of 13% (15% among films), against a bar of 10% and 69% for predicting no change", "least_change_taken_as_resolved": "17%"}}}, "density_g_per_cm3": {"mean": 2.547, "standard_error": 0.055, "cells": 6}, "youngs_modulus_gpa": {"mean": 66.424, "standard_error": 5.72, "cells": 6}, "refractive_index": {"mean": 1.579, "standard_error": 0.011, "cells": 4}, "static_dielectric_constant": {"mean": 5.761, "standard_error": 0.23, "cells": 4}, "tauc_gap_ev": {"mean": 6.046, "standard_error": 0.129, "cells": 4}, "mean_coordination": {"mean": 3.911, "standard_error": 0.033, "cells": 6}, "mean_bond_length_angstrom": {"mean": 1.656, "standard_error": 0.005, "cells": 6}, "formation_energy_ev_per_atom": {"mean": -2.917, "standard_error": 0.007, "cells": 6}, "reuss_lower_bound_on_youngs_modulus_gpa": 55.919, "neighbours": {"Al": {"O": {"number": 4.371, "median_distance_angstrom": 1.793}}, "B": {"O": {"number": 3.057, "median_distance_angstrom": 1.373}}, "O": {"Al": {"number": 0.805, "median_distance_angstrom": 1.793}, "B": {"number": 0.563, "median_distance_angstrom": 1.373}, "Si": {"number": 0.761, "median_distance_angstrom": 1.619}, "Zr": {"number": 0.187, "median_distance_angstrom": 2.065}}, "Si": {"O": {"number": 4.014, "median_distance_angstrom": 1.619}}, "Zr": {"O": {"number": 5.462, "median_distance_angstrom": 2.065}}}, "spectrum": {"note": "Near and below the gap it includes the defect states that so fast a quench leaves.", "photon_energy_ev": [5.0, 5.5, 6.0, 6.5, 7.0, 7.5, 8.0, 8.5, 9.0], "epsilon_2": [0.0, 0.005, 0.007, 0.046, 0.276, 0.557, 0.721, 0.8, 0.939]}, "notes_on_the_results": {"remarks": ["HSE06's highest filled and lowest empty levels at Γ, which may be a defect's, lie 6.06, 6.26, 6.28, 5.11 eV apart in the cells. It puts the six levels on each side of the gap 1.26 eV further apart, on average, than r²SCAN does.", "Tauc's line is fitted to the cells' mean r²SCAN spectrum of independent electrons, raised by that much, where α is 30,000 to 100,000 cm⁻¹. α first reaches 10,000 cm⁻¹ at 6.55 eV and 100,000 cm⁻¹ at 7.40 eV.", "The cells' own indices are 1.549, 1.597, 1.588, 1.582, and those cells' mean density is 2.614 g/cm³."]}, "run_times": ["melt and quench on the learned potential PET-MAD-S 1.6 (with VASP's single points, to correct its pressure), 6 runs (97 to 102 atoms): 6,254 to 8,025 s each on 4 vCPUs (AMD EPYC).", "r²SCAN+rVV10 relaxation in VASP, 6 runs (97 to 102 atoms): 274 to 536 s each on 16 vCPUs (AMD EPYC, Intel Xeon).", "r²SCAN response to a field in VASP, 4 runs (97 to 102 atoms): 743 to 1,811 s each on 16 vCPUs (AMD EPYC, Intel Xeon).", "r²SCAN+rVV10 force constants in VASP, 4 runs (97 to 102 atoms): 414 to 697 s each on 16 vCPUs (AMD EPYC).", "r²SCAN+rVV10 elastic constants in VASP, 6 runs (97 to 102 atoms): 563 to 1,054 s each on 16 vCPUs (AMD EPYC, Intel Xeon).", "HSE06 levels in VASP, 4 runs (97 to 102 atoms): 105 to 216 s each on 16 vCPUs (AMD EPYC, Intel Xeon).", "r²SCAN optical spectrum in VASP, 4 runs (97 to 102 atoms): 420 to 708 s each on 16 vCPUs (AMD EPYC, Intel Xeon)."]}